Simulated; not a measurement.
{"formula": "MgFeIr4Ga2", "space_group": "P4/mmm", "property": "magnetic ground state among collinear orders", "method": {"name": "r²SCAN", "program": "dft", "known_error": "On metals of V to Ni other than oxides and halides in our tests, it told rightly whether a magnet has a net moment or is an antiferromagnet in 82 of 96, made strong magnets' net moments 14% too large on average, and gave moments to 13 of 22 that have no magnetic order. Its competing phases and elements may have used any of our builds. Put on one zero, their energies agreed within 0.13 meV per atom in nine of ten, but about one magnetic run in fifty ended in another state."}, "notes": ["The moments are spins alone, and a site's is that within a sphere whose radius is about 0.4 of its atom's shortest bond.", "The values with spin–orbit coupling rest on a further run, with no atom moved and the spins started along c. All the others leave it out.", "The polarisation is averaged over about 0.1 eV.", "Moments that are too large can reverse the polarisation's sign, as they do in iron.", "In our tests r²SCAN made most magnetic metals' net moments too large, a few by over half. A weak moment can be several times too large, and even a large one may not be real."], "caution": "Some of these results are doubtful; see the notes after them.", "values": {"magnetic_order": "ferromagnetic", "kind_of_order_is_decided_in_this_method": true, "net_moment_μB_per_formula_unit": 4.29, "magnetisation_T": 0.45, "site_moments_μB": {"Fe": 3.39, "Ir": 0.25}, "spin_polarisation_at_fermi_level_percent": 36, "with_spin_orbit": {"sizes_of_spin_moments_μB": {"Fe": 3.39, "Ir": 0.25}, "net_spin_moment_μB_per_formula_unit": 4.33}, "without_it_on_the_same_k_points": {"sizes_of_spin_moments_μB": {"Fe": 3.41, "Ir": 0.25}, "net_spin_moment_μB_per_formula_unit": 4.34}, "list_of_orders": [{"order": "parallel spins", "energy_meV_per_magnetic_atom": 0}, {"order": "spins opposed in none of the Fe–Fe pairs at 4.28 Å and 1/6 at 6.05 Å", "energy_meV_per_magnetic_atom": 33}, {"order": "spins opposed in none of the Fe–Fe pairs at 4.28 Å and 1/3 at 6.05 Å", "energy_meV_per_magnetic_atom": 67}, {"order": "spins opposed in all of the Fe–Fe pairs at 4.28 Å and none at 6.05 Å", "energy_meV_per_magnetic_atom": 79}]}, "structure": {"cell": {"a": 4.276, "c": 6.046}, "sites": [["Mg", "1a", 0, 0, 0], ["Fe", "1d", 0.5, 0.5, 0.5], ["Ir", "4i", 0, 0.5, 0.257], ["Ga", "1b", 0, 0, 0.5], ["Ga", "1c", 0.5, 0.5, 0]], "relaxed_in": "r²SCAN", "starting_structure": "a calculated one from the Open Quantum Materials Database"}, "ground_state": {"method": "r²SCAN", "program": "dft", "energy_above_hull_meV_per_atom": 0}, "notes_on_the_results": {"notes": ["By their coarse meshes of k-points, the list's energies can be several meV off.", "This is the lowest state found from eight collinear starts. The list's distances and energies, per Fe, are from rougher runs with fewer k-points, on the structure relaxed from parallel spins. With the full k-points, and relaxed only where that promised a gain, the best other state of short period (spins opposed in none of the pairs at 4.28 Å and 1/3 at 6.05 Å) lies 63 meV per Fe higher. An order that turns over less often, as with two layers up and two down, or unevenly, as with one spin in four, lies closer to parallel spins, at +28 meV per Fe with the full k-points, but isn't counted as the best other state. The list leaves out further states, from +125 up."]}}